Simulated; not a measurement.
{"formula": "CaRhPdAs2", "space_group": "I-4m2", "property": "electric field gradients and quadrupole couplings", "method": {"name": "r²SCAN", "program": "dft", "known_error": "In our tests on 74 crystals, 83 quadrupole couplings of various elements lay typically 10% from the measured ones, and within 25% four times in five, though small ones can be far off."}, "notes": ["The gradients are for atoms at rest. Vzz is the tensor's principal value of largest size. A coupling is the size of eQVzz/h, for the isotope's tabulated quadrupole moment Q (Stone, IAEA, INDC(NDS)-0833, 2021)."], "caution": "Some of these results are doubtful; see the notes after them.", "values": {"sites": {"Ca": {"Vzz_1e21_V_per_m2": -0.73, "asymmetry": 0.0, "isotope": "43Ca", "quadrupole_coupling_size_MHz": 0.716, "highest_NQR_line_MHz": 0.153}, "Rh": {"Vzz_1e21_V_per_m2": 0.77, "asymmetry": 0.0}, "Pd": {"Vzz_1e21_V_per_m2": null}, "As": {"Vzz_1e21_V_per_m2": 11.6, "asymmetry": 0.21, "Vzz_axis": "along c (towards a neighbouring As)", "isotope": "75As", "quadrupole_coupling_size_MHz": 87.4, "highest_NQR_line_MHz": 44.0}}}, "structure": {"cell": {"a": 4.27, "c": 10.146}, "sites": [["Ca", "2a", 0, 0, 0], ["Rh", "2c", 0, 0.5, 0.25], ["Pd", "2d", 0, 0.5, 0.75], ["As", "4e", 0, 0, 0.3759]], "relaxed_in": "r²SCAN", "starting_structure": "a calculated one from the Alexandria database"}, "ground_state": {"method": "r²SCAN", "program": "dft", "energy_above_hull_meV_per_atom": 89, "magnetic_order": "none"}, "notes_on_the_results": {"notes": ["In 10²¹ V/m², Vzz comes out as +3.55 (asymmetry 0.00) at Pd. That isn't given as a value, since it's what is left of large parts that cancel, on which our codes have disagreed.", "By Löwdin's projections, As's p orbital along the axis of Vzz holds 1.04 electrons, and the two across it 1.29 each on average. These counts move charge from anions to cations, so they compare only between sites with like neighbours, and to about 0.03 electron. In our tests such counts followed large changes of a gradient, but not always those of about 10%.", "At Ca and Rh, a coarser mesh of k-points may change the gradient by up to a quarter, or by 0.04 × 10²¹ V/m² where it is small."]}, "run_times": {"this_property": ["r²SCAN single point with electric field gradients, 2 runs (5 atoms): 24 s (2,025 k-points) and 48 s (4,608 k-points) on 4 vCPUs (AMD EPYC).", "r²SCAN single point (5 atoms, 972 k-points): 19 s on 4 vCPUs (AMD EPYC).", "Together these used 6.1 vCPU-minutes."]}}